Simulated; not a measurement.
{"formula": "MgPd3Sn", "space_group": "C2/c", "property": "optical response and colour of a metal", "method": {"name": "r²SCAN", "program": "dft", "known_error": "In our tests on 21 metals, its reflectance near 633 nm missed the measured one by 4 percentage points in the median, but by 19 to 28 in copper, TiN and AuAl₂, and in an earlier test by 38 in VN."}, "notes": ["The spectrum is that of independent particles, without local fields or spin–orbit coupling. The free electrons' damping isn't calculated, but taken as 0.1 eV. The transitions between bands are smeared by 0.1 eV, and their lifetimes, which would smooth peaks and dips, are left out.", "A reflectance is a flat surface's at normal incidence, and the colour is that of its mirror reflection in daylight. They and ε are means over polarisations. The film is free-standing and has that mean ε, and the sunlight is AM1.5G. The sphere is far smaller than the wavelength, and a value for a range is a mean over photon energy.", "The lowest plasmon is taken as the first energy at which ε₁ rises through zero with an ε₂ under 2, or under 5 if that zero is sharp."], "structure": {"cell": {"a": 4.61, "b": 15.349, "c": 4.603, "beta": 90.32}, "sites": [["Mg", "4e", 0, 0.1443, 0.25], ["Pd", "4e", 0, 0.5546, 0.25], ["Pd", "4e", 0, 0.7497, 0.25], ["Pd", "4e", 0, 0.945, 0.25], ["Sn", "4e", 0, 0.3559, 0.25]], "relaxed_in": "r²SCAN", "starting_structure": "a calculated one from the Alexandria database"}, "values": {"unscreened_plasma_energy_of_free_electrons_eV": 6.26, "least_unscreened_plasma_energy_over_polarisations_eV": 4.78, "polarisation_of_plasmon_and_onset": "in the direction in which the crystal conducts best", "lowest_plasmon_eV": null, "interband_onset_eV": null, "reflectance_percent": {"450 nm": 41, "550 nm": 53, "633 nm": 64, "650 nm": 65}, "permittivity_at_633_nm": {"ε1": -7.7, "ε2": 9.0}, "interband_ε2": {"0.5 eV": 65, "0.75 eV": 29, "1 eV": 20, "1.25 eV": 13, "1.5 eV": 11, "2 eV": 8.2, "3 eV": 6.9, "5 eV": 5.5}, "plasmonic_quality_−ε1/ε2_at_633_nm": 0.85, "colour_CIELAB": {"L*": 79, "a*": 3, "b*": 13, "C*": 13}, "sunlight_absorbed_by_an_opaque_piece_percent": 32, "daylight_through_a_10_nm_film_percent": 44, "width_of_hyperbolic_range_eV": 0.0, "absorption_of_a_small_sphere_in_water_um2_per_um3": {"400 to 700 nm": 31, "700 to 1350 nm": 4.8}, "mean_interband_ε2_from_800_to_2500_nm": 23}, "ground_state": {"method": "r²SCAN", "program": "dft", "energy_above_hull_meV_per_atom": 33, "magnetic_order": "none"}, "notes_on_the_results": {"notes": ["The free electrons' plasma energy is 6.26 eV (7.2 along c, 6.6 along a and 4.8 along b). The plasmon is given for light polarised in the direction in which the crystal conducts best. That polarisation's ε₁ first rises through zero at 3.11 eV, but with an ε₂ of 7.0 that is too damped to count as a plasmon. That polarisation has no plasmon up to 24 eV.", "For light polarised in the direction in which the crystal conducts best, the ε₂ of the transitions between bands is already over 1 at 0.3 eV, the lowest energy that is looked at, so no onset is given.", "At 633 nm, depending on the polarisation, the reflectance runs from 60 to 68%, a contrast of 7 points by the unrounded values.", "The absorption of a small sphere of it in water has no strong, clear peak between 0.5 and 5 eV, but rises to 68 μm² per μm³ by 5 eV. The sphere's plasmon needs ε₁ near −3.5 and a small ε₂.", "From 3.71 eV to 4.51 eV, ε₁ is negative for one polarisation and positive for another, and that is the widest of several such stretches. But to count as hyperbolic it has to be larger in size than ε₂ in both, and no such range is 0.05 eV wide. Within that stretch it comes nearest at 3.84 eV, where ε is −0.32 + 7.2i along a and 0.84 + 8.1i along b.", "The remaining notes are on the crystal's structure and ground state.", "The crystal's structure is within 0.1 Å of space group Cmcm."]}, "run_times": {"this_property": ["r²SCAN single point with independent-particle optics (10 atoms, 400 k-points, 100-point k-mesh for the optics, 161 bands, k·p interpolation between the k-points): 56 s on 16 vCPUs (AMD EPYC)."]}}